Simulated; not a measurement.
{"material": "amorphous Fe₆₈B₂₇Al₅", "nominal_atomic_percent": {"Al": 5.0, "B": 27.0, "Fe": 68.0}, "how_its_cells_were_made": "The learned potential PET-OMat-S 1.0 cooled 4 melts of about 100 atoms (starting temperature 2300 to 2500 K) at 64 to 69 K/ps, with its pressure corrected to DFT's, to 45% of their starting temperature, and then to 300 K in a few ps. VASP, in r²SCAN at one k-point, with collinear spin from a ferromagnetic start, then relaxed each glass's atoms and volume at 0 K. So fast a quench leaves more disorder than a real glass has, and the composition may really crystallise or unmix.", "cell": "Number 3 of 4. One cell's values scatter about the glass's.", "atoms_in_the_cell": {"Al": 5, "B": 27, "Fe": 68}, "structure": {"method": "A learned potential's quench, relaxed in r²SCAN by VASP.", "cubic_cell_side_angstrom": 10.053, "positions_angstrom": {"Al": [[2.83, 0.32, 10.04], [0.92, 1.87, 3.51], [6.64, 6.39, 4.55], [2.36, 3.18, 5.71], [4.14, 9.13, 7.92]], "B": [[4.61, 8.76, 1.36], [2.36, 0.72, 2.22], [9.02, 8.42, 4.82], [0.08, 2.43, 0.96], [9.03, 2.41, 4.25], [9.95, 5.79, 6.29], [5.79, 5.8, 0.38], [5.7, 3.46, 8.58], [6.16, 3.96, 4.93], [0.84, 3.5, 9.76], [2.73, 3.59, 9.67], [1.98, 6.42, 9.25], [8.76, 9.85, 2.21], [3.93, 6.28, 5.79], [7.67, 4.13, 1.93], [2.08, 8.31, 4.06], [9.75, 9.41, 9.49], [8.52, 2.95, 5.82], [5.12, 0.89, 3.83], [3.47, 5.5, 2.73], [6.37, 0.93, 6.39], [6.27, 1.53, 0.96], [3.42, 4.92, 6.69], [9.24, 8.6, 1.04], [8.41, 0.01, 8.56], [8.03, 5.74, 2.71], [9.04, 5.84, 7.81]], "Fe": [[8.54, 7.66, 9.08], [9.87, 4.27, 2.18], [9.36, 3.59, 7.79], [1.91, 2.08, 8.36], [3.78, 7.07, 3.96], [5.07, 1.32, 7.87], [1.67, 6.63, 2.86], [7.05, 1.76, 4.64], [0.11, 4.02, 5.07], [1.5, 9.47, 8.06], [9.69, 6.65, 1.68], [7.18, 9.2, 5.24], [7.76, 5.83, 0.71], [2.72, 8.77, 2.09], [5.43, 7.63, 6.31], [5.74, 7.18, 8.77], [7.84, 10.02, 0.41], [10.03, 5.54, 9.57], [1.78, 4.66, 8.06], [3.95, 3.94, 1.61], [2.05, 2.49, 1.27], [6.71, 9.32, 7.78], [2.96, 8.27, 5.94], [5.88, 5.32, 2.5], [9.77, 1.49, 9.12], [5.51, 5.15, 6.75], [5.49, 9.87, 9.9], [1.89, 5.7, 5.55], [9.34, 6.2, 4.22], [7.9, 8.03, 3.0], [7.15, 1.89, 9.11], [8.16, 7.27, 6.55], [8.98, 0.37, 4.12], [0.47, 0.38, 1.24], [5.84, 2.79, 2.81], [4.28, 6.71, 1.41], [8.22, 1.23, 6.93], [4.95, 9.87, 5.68], [7.88, 4.06, 3.91], [9.44, 9.29, 6.94], [0.67, 7.63, 5.46], [3.37, 6.75, 7.72], [3.14, 0.04, 4.07], [4.46, 2.29, 9.98], [1.06, 9.89, 5.2], [6.28, 3.7, 0.52], [0.37, 1.78, 6.33], [8.37, 2.02, 2.06], [4.21, 5.1, 9.3], [0.29, 8.65, 3.05], [6.77, 0.3, 2.62], [2.9, 0.87, 6.52], [0.73, 7.14, 7.72], [7.21, 5.07, 8.57], [4.2, 4.6, 4.51], [1.05, 8.01, 0.27], [6.49, 7.9, 0.95], [3.86, 3.28, 7.7], [4.78, 2.32, 5.37], [3.4, 2.29, 3.39], [6.65, 3.01, 6.85], [4.43, 0.73, 1.87], [7.96, 4.94, 6.16], [2.0, 5.21, 0.87], [1.96, 4.28, 3.41], [3.34, 7.89, 9.79], [5.37, 8.63, 3.37], [8.7, 3.6, 0.09]]}}, "density": {"method": "The volume that VASP's r²SCAN gave after the learned potential's quench.", "known_error": "Against 31 measured amorphous metals it was 3% high on average, and its root-mean-square error in a change was 9%.", "g_per_cm3": 6.9}}